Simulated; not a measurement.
{"formula": "Sc0.75Mg0.25Pd3", "space_group": "Pm-3m", "property": "random alloy", "of": {"alloy": "Sc1-xMgxPd3", "x": 0.25}, "method": {"name": "r²SCAN on a special quasirandom cell of 64 atoms, at 0 K and without the entropy of mixing", "program": "The DFT code, and icet 4.0 for the arrangement", "known_error": "We have no test on such alloys, and in our tests on eight alloys of two metals, the mixing energy missed the measured or fitted one by 17 meV per atom on average, and by 48 in Cu–Au."}, "notes": ["Neither end member was found to have moments, and the cell was calculated without spin.", "The cell holds only 4 Mg atoms, so it is a rough stand-in for a random alloy.", "The distances are means over each shared site's 12 nearest atoms.", "The formation energy is relative to hcp Sc (ferromagnetic in r²SCAN, unlike the real metal; the moments lower that metal by about 40 meV per Sc atom), hcp Mg and fcc Pd (ferromagnetic in r²SCAN, unlike the real metal; the moments lower that metal by about 10 meV per Pd atom)."], "structure": {"cell": {"a": 3.964}, "sites": [[{"Sc": 0.75, "Mg": 0.25}, "1a", 0, 0, 0], ["Pd", "3c", 0, 0.5, 0.5]], "relaxed_in": "r²SCAN", "starting_structure": "one between the relaxed ScPd3 and MgPd3, both begun in the structure of ScPd3, which is a measured one from the Crystallography Open Database"}, "values": {"mixing_energy_meV_per_atom": 0.1, "interaction_parameter_eV_per_shared_site": 0.003, "formation_energy_eV_per_atom": -0.766, "density_g_per_cm3": 9.57, "volume_Å3_per_atom": 15.58, "volume_above_vegards_law_percent": 0.1, "mean_nearest_neighbour_distances_Å": {"Sc–Pd": 2.8, "Mg–Pd": 2.8}}, "ground_state": {"method": "r²SCAN", "program": "dft", "energy_above_hull_meV_per_atom": 2}, "notes_on_the_results": {"notes": ["The mixing energy takes the end members on the cell's own k-points, and would be 0.1 meV per atom with them on their usual meshes. In our tests on small cells of metals, the k-points left errors of up to 4 meV per atom in the mixing energy.", "The structure is the supercell's average, in ScPd3's symmetry, and the atoms lie up to 0.01 Å from its sites. A learned potential took the relaxation's first steps, and DFT finished it.", "Another structure of this formula, one from Alexandria in space group P4/mmm, lies 1 meV per atom above the crystal, which counts as a tie, and has nearly the same volume."]}, "run_times": {"this_property": ["r²SCAN single point, 4 runs (4 atoms): from 5 s (128 k-points, spin-polarised) to 9 s (500 k-points, spin-polarised, light settings) on 4 vCPUs (AMD EPYC), summing to 24 s.", "r²SCAN relaxation, 2 runs (4 atoms): 7 s (686 k-points, 4 steps) and 13 s (3,456 k-points, 5 steps) on 4 vCPUs (AMD EPYC).", "r²SCAN single point with band energies (4 atoms, 686 k-points, bands at 140 k-points): 8 s on 4 vCPUs (AMD EPYC).", "The learned potential PET-MAD, first guess at the structure, which DFT may not use (4 atoms): 17 s on 4 vCPUs (AMD EPYC).", "r²SCAN single point, 13 runs: from 4 s (4 atoms, 500 k-points, spin-polarised, light settings) to 18 s (8 atoms, 432 k-points, spin-polarised, light settings) on 4 vCPUs, summing to 1.8 min.", "r²SCAN single point (64 atoms, 5×5×5 k-mesh): 5.3 min on 16 vCPUs (AMD EPYC).", "r²SCAN relaxation, 3 runs (4 atoms, 4 steps): from 11 s (686 k-points, spin-polarised) to 17 s (3,456 k-points) on 4 vCPUs (AMD EPYC), summing to 39 s.", "r²SCAN relaxation (64 atoms, 48 k-points, 4 steps): 4.3 min on 16 vCPUs (Intel Xeon).", "r²SCAN single point with band energies (4 atoms, 686 k-points, bands at 140 k-points): 9 s on 4 vCPUs (AMD EPYC).", "The learned potential PET-MAD, relaxations of the shaken end members, with the choice of their supercell (64 atoms): 52 s on 4 vCPUs (AMD EPYC).", "icet and the learned potential PET-MAD, search for a special quasirandom structure, and its relaxation to start DFT from (64 atoms): 39 s on 4 vCPUs (AMD EPYC).", "Together these used 2.9 vCPU-hours.", "Its runs, timed or not, include those on its pure end members."]}}